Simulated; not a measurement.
{"formula": "MoS2Cl3", "space_group": "P2_1/c", "property": "band gap", "method": {"name": "HSE06, without phonons or spin–orbit coupling", "program": "dft", "known_error": "In our one test on a magnet of a 4d or 5d metal HSE06's gap was about 2 eV wider than the measured one, and in 44 magnetic insulators of 3d metals it missed by 0.7 eV on average."}, "notes": ["Those differ slightly, which adds to the error of any difference between the runs, and can by itself fail a check.", "An atomic sphere holds only a third to three quarters of a 4d or 5d ion's spin.", "Coordinates of k are in the reciprocal axes of the conventional cell.", "The remaining notes are on the crystal's structure and ground state.", "r²SCAN+U+rVV10 can choose the wrong magnetic order, or give one to a crystal that really has none."], "caution": "The crystal's structure or ground state is in some doubt; see the notes after the results.", "structure": {"cell": {"a": 6.352, "b": 7.172, "c": 13.463, "beta": 116.46}, "sites": [["Mo", "4e", 0.2192, 0.1116, 0.0083], ["S", "4e", 0.1603, 0.5568, 0.6566], ["S", "4e", 0.1819, 0.7261, 0.5452], ["Cl", "4e", 0.2614, 0.1367, 0.4054], ["Cl", "4e", 0.2994, 0.1521, 0.6498], ["Cl", "4e", 0.3476, 0.5707, 0.3789]], "relaxed_in": "r²SCAN+U+rVV10 (U = 2.7 eV on Mo)", "starting_structure": "a calculated one from the Materials Project"}, "values": {"band_gap_eV": 2.23, "gap_type": "direct", "valence_top_at": "zone-boundary point k = (0.5, 0, 0)", "conduction_bottom_at": "zone-boundary point k = (0.5, 0, 0)", "least_direct_gap_eV": 2.23, "sizes_of_the_largest_moments_within_atomic_spheres_μB": {"Mo": 0.66}}, "ground_state": {"method": "r²SCAN+U+rVV10", "program": "dft", "energy_above_hull_meV_per_atom": 196, "band_gap_eV": 1.76, "magnetic_order": "antiferromagnetic"}, "notes_on_the_results": {"notes": ["The remaining notes are on the crystal's structure and ground state.", "A U works against bonds between atoms of Mo or W, and favours moments in their place. In this crystal, atoms of Mo or W have moments, and their polyhedra share edges or faces. Not all such neighbours really bond. But if these do, their moments, their couplings and the gap may be false, and a form with shorter bonds may be more stable.", "The gap in r²SCAN+U+rVV10 may be too narrow, but a U on Mo or W can also open a gap in a crystal that is really a metal."]}, "run_times": {"this_property": ["HSE06 single point with band energies (24 atoms, 18 k-points, bands at 9 k-points, spin-polarised): 8.3 min on 16 vCPUs (Intel Xeon).", "PBEsol+U single point (24 atoms, 4 k-points, spin-polarised): 26 s on 4 vCPUs (Intel Xeon).", "PBEsol+U single point (24 atoms, 4 k-points, spin-polarised): 5 s on 16 vCPUs (Intel Xeon).", "PBEsol+U search for the lowest filling of the orbitals (24 atoms, 4 k-points, spin-polarised, light settings): 27 s on 4 vCPUs (Intel Xeon).", "HSE06 single point with band energies (24 atoms, 18 k-points, bands at 9 k-points, spin-polarised): 14 min on 32 vCPUs (Intel Xeon).", "Together these used 9.7 vCPU-hours."]}}